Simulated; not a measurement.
{"formula": "(NH4)2TiF6", "space_group": "P-3m1", "property": "effective masses", "method": {"name": "r²SCAN+rVV10 without spin–orbit coupling or phonons, as the bare bands' conductivity masses, averaged over each edge's carriers at 300 K", "program": "The DFT code and BoltzTraP2 26.3.1"}, "notes": ["A carrier's mass is the harmonic mean over directions.", "The distance to the next band is the least at one k-point, among the states within 0.1 eV of the edge.", "A density-of-states mass gives the effective density of states at 300 K, and can lie under the conductivity mass where a band isn't parabolic.", "The remaining notes are on the crystal's structure and ground state.", "In a crystal of molecules, the gap in r²SCAN+rVV10 was typically 35 to 45% narrower than by G₀W₀ in our tests."], "structure": {"cell": {"a": 5.857, "c": 4.62}, "sites": [["N", "2d", "1/3", "2/3", 0.3023], ["H", "2d", "1/3", "2/3", 0.0811], ["H", "6i", 0.2388, 0.7612, 0.3791], ["Ti", "1a", 0, 0, 0], ["F", "6i", 0.1521, 0.8479, 0.7704]], "relaxed_in": "r²SCAN+rVV10", "starting_structure": "a measured one from the Crystallography Open Database"}, "values": {"electron_mass_mₑ": 34, "electron_masses_by_direction_mₑ": {"in the ab plane": 36, "along c": 32}, "electron_density_of_states_mass_mₑ": 26, "effective_density_of_conduction_states_at_300_K_per_cm3": 3.3e+21, "conduction_bottom_at": "Γ", "distance_to_the_next_conduction_band_eV": 0.0, "hole_mass_mₑ": 14, "hole_masses_by_direction_mₑ": {"in the ab plane": 17, "along c": 9.8}, "hole_density_of_states_mass_mₑ": 23, "effective_density_of_valence_states_at_300_K_per_cm3": 2.8e+21, "valence_top_at": "Γ", "distance_to_the_next_valence_band_eV": 0.0}, "ground_state": {"method": "r²SCAN+rVV10", "program": "dft", "energy_above_hull_meV_per_atom": 0, "magnetic_order": "none"}, "notes_on_the_results": {"on_the_method": {"known_error": "We have no test on crystals of molecules or on bands as narrow as its electrons' and holes', whose masses depend strongly on the functional, and whose real carriers often hop as small polarons."}}, "run_times": {"this_property": ["r²SCAN+rVV10 single point with band energies (17 atoms, 80 k-points, bands at 53 k-points): 12 s on 4 vCPUs (AMD EPYC).", "r²SCAN+rVV10 single point with band energies, 3 runs (17 atoms, 80 k-points): from 7 s (bands at 182 k-points) to 8 s (bands at 320 k-points) on 16 vCPUs (AMD EPYC), summing to 23 s.", "BoltzTraP2, band interpolation and Boltzmann transport (17 atoms, 10 bands, 207 irreducible k-points): 8 s on 4 vCPUs (AMD EPYC).", "Together these used 7.5 vCPU-minutes."]}}